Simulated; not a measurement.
{"formula": "C16H22O14P4Pr2", "space_group": "P-1", "property": "relaxed structure and formation energy", "method": {"name": "r²SCAN+rVV10", "program": "our DFT code", "known_error": "On molecular and organic crystals with hydrogen in our tests, none with a Hubbard U, it put 14 formation energies 0.1 eV per atom below their measured enthalpies, and made volumes 5% too small, on average. Its competing phases and elements may have used any of our builds. Put on one zero, their energies agreed within 0.13 meV per atom in nine of ten, but about one magnetic run in fifty ended in another state."}, "notes": ["The hull is built from a list of measured and predicted phases of these elements, in the same method. Most of those were relaxed by a learned potential and then loosely by DFT, which in a few left the potential's cell as it was.", "The formation energy leaves out zero-point energy, which matters with so much hydrogen.", "An organic compound can lie far above the hull and still keep, since its bonds change only over high barriers.", "The groups are judged by their atoms' distances, and leave out bonds to metals.", "A label such as H1 counts that element's sites, in the structure's order.", "Our list of phases has no other structure of this formula, so none was compared.", "Pr is calculated as trivalent, with its 4f electrons held in the core, so their moment and levels are left out. Its PAW file is pslibrary's, regenerated with an added f projector that was set by agreement with VASP.", "Holding 4f in the core leaves false steps in formation energy from one lanthanide to the next. In our tests against measurement, and relative to La₂O₃, the sesquioxides in plain r²SCAN are bound too weakly by 0.4 eV for each Pr, 0.25 for Nd and 0.1 for Sm, and too strongly by up to 0.1 for Tb to Er and 0.2 for Tm. Gd's and Lu's, with 4f in the valence, are 0.15 and 0.2 too weak on that scale. The steps are smaller in alloys. The energy above the hull mostly cancels these steps. A frozen 4f shell overstates the lanthanides' contraction. In our r²SCAN tests against measured cells, insulators' volumes were typically 2% too large with Pr or Nd and 1 to 2% too small with Dy to Tm, against 0.5% too large with Y, La or Lu. Pr's filled 4f level can really lie above the anions' bands, and narrow the gap greatly. Pr₂O₃'s measured optical gap is 3.9 eV (quoted by Boust et al., arXiv:2110.00400), while in our test HSE06 gave 5.3 with Pr's 4f shell frozen.", "The gap in r²SCAN+rVV10 is usually too narrow, unless a real 4f level lies inside it."], "structure": {"cell": {"a": 5.63, "b": 9.496, "c": 11.559, "alpha": 73.36, "beta": 80.06, "gamma": 77.74}, "sites": [["Pr", "2i", 0.1531, 0.1808, 0.4865], ["H", "2i", 0.1021, 0.6845, 0.1999], ["H", "2i", 0.1613, 0.7194, 0.8542], ["H", "2i", 0.1947, 0.2326, 0.838], ["H", "2i", 0.2165, 0.0363, 0.1557], ["H", "2i", 0.3338, 0.4735, 0.1227], ["H", "2i", 0.3307, 0.6943, 0.3663], ["H", "2i", 0.3502, 0.858, 0.3613], ["H", "2i", 0.3941, 0.338, 0.9625], ["H", "2i", 0.4316, 0.8862, 0.016], ["H", "2i", 0.439, 0.7611, 0.8718], ["H", "2i", 0.4783, 0.5679, 0.6705], ["C", "2i", 0.0331, 0.4209, 0.9109], ["C", "2i", 0.0705, 0.3394, 0.8145], ["C", "2i", 0.12, 0.0213, 0.0876], ["C", "2i", 0.1254, 0.9137, 0.9192], ["C", "2i", 0.1875, 0.485, 0.0687], ["C", "2i", 0.22, 0.408, 0.9801], ["C", "2i", 0.2415, 0.9366, 0.0081], ["C", "2i", 0.2595, 0.812, 0.8418], ["P", "2i", 0.1934, 0.4457, 0.6695], ["P", "2i", 0.3251, 0.874, 0.6784], ["O", "2i", 0.041, 0.5993, 0.6394], ["O", "2i", 0.0861, 0.9241, 0.6183], ["O", "2i", 0.2225, 0.3522, 0.5809], ["O", "2i", 0.234, 0.7905, 0.3731], ["O", "2i", 0.4673, 0.0054, 0.6325], ["O", "2i", 0.4612, 0.4602, 0.687], ["O", "2i", 0.4896, 0.7384, 0.6435]], "relaxed_in": "r²SCAN+rVV10", "before_relaxation": {"source": "a measured one from the Crystallography Open Database", "space_group": "P-1", "cell": {"a": 5.675, "b": 9.528, "c": 11.576, "alpha": 73.98, "beta": 80.57, "gamma": 79.19}, "sites": [["Pr", "2i", 0.1424, 0.1868, 0.4911], ["H", "2i", 0.0796, 0.6826, 0.1974], ["H", "2i", 0.162, 0.7343, 0.8513], ["H", "2i", 0.1899, 0.2522, 0.834], ["H", "2i", 0.2027, 0.0294, 0.15], ["H", "2i", 0.3072, 0.4734, 0.1204], ["H", "2i", 0.321, 0.686, 0.382], ["H", "2i", 0.36, 0.848, 0.358], ["H", "2i", 0.3634, 0.3474, 0.9696], ["H", "2i", 0.4006, 0.8934, 0.0152], ["H", "2i", 0.4114, 0.7735, 0.8689], ["H", "2i", 0.4582, 0.5615, 0.6803], ["C", "2i", 0.036, 0.4236, 0.9096], ["C", "2i", 0.076, 0.3447, 0.8108], ["C", "2i", 0.119, 0.0184, 0.0891], ["C", "2i", 0.121, 0.915, 0.9184], ["C", "2i", 0.182, 0.4845, 0.0718], ["C", "2i", 0.215, 0.4096, 0.9818], ["C", "2i", 0.237, 0.9364, 0.0088], ["C", "2i", 0.255, 0.817, 0.8376], ["P", "2i", 0.1925, 0.4528, 0.6675], ["P", "2i", 0.3188, 0.8851, 0.6766], ["O", "2i", 0.0381, 0.6008, 0.6396], ["O", "2i", 0.087, 0.9246, 0.6143], ["O", "2i", 0.2226, 0.36, 0.5789], ["O", "2i", 0.2421, 0.7845, 0.3724], ["O", "2i", 0.437, 0.0237, 0.6393], ["O", "2i", 0.4544, 0.4721, 0.686], ["O", "2i", 0.4939, 0.7572, 0.6395]]}}, "values": {"formation_energy_eV_per_atom": -1.032, "energy_above_hull_meV_per_atom": 95, "band_gap_eV": 3.92, "gap_is_direct": true, "least_direct_gap_eV": 3.92, "density_g_per_cm3": 2.44, "volume_Å3_per_atom": 9.9, "magnetic_order_without_4f_moments": "none", "covalent_groups_of_non_metals_per_formula_unit": {"C8H10O6P2": 1, "C8H8O6P2": 1, "H2O": 2}, "dimensions_of_bonding": 3, "is_polar": false, "nearest_neighbours_Å": {"H–O": 0.98, "H–C": 1.08, "C–C": 1.39, "P–O": 1.5, "Pr–O": 2.33}, "neighbours": {"Pr": "8 O at 2.33 to 2.89 Å", "H1, H2, H3, H4, H5, H8, H9 and H10": "1 C at 1.08 to 1.10 Å", "H6 and H7": "1 O at 0.98 Å, facing 1 O at 1.84 to 1.86 Å (O–H···O 165 to 168°)", "H11": "1 O at 1.01 Å, facing 1 O at 1.57 Å (O–H···O 177°)", "C1 and C4": "3 C at 1.39 to 1.50 Å", "C2 and C8": "2 H at 1.09 to 1.10 Å (106 to 107° apart), 1 C at 1.49 to 1.50 Å and 1 P at 1.80 to 1.81 Å (C–C–P 112 to 123°)", "C3, C5, C6 and C7": "1 H at 1.08 to 1.09 Å and 2 C at 1.39 to 1.40 Å (C–C–C 120 to 122°)", "P1 and P2": "3 O at 1.50 to 1.59 Å and 1 C at 1.80 to 1.81 Å", "O1, O3 and O7": "1 P at 1.50 to 1.53 Å and 1 Pr at 2.33 to 2.42 Å", "O2": "1 P at 1.54 Å and 2 Pr at 2.47 and 2.54 Å", "O4": "2 H at 0.98 Å (107° apart) and 1 Pr at 2.50 Å", "O5": "1 P at 1.54 Å and 2 Pr at 2.63 and 2.89 Å", "O6": "1 H at 1.01 Å and 1 P at 1.59 Å"}, "shortest_distances_of_other_pairs_Å": {"Pr–P": 3.19}, "lowest_mixture_of_other_formulas": [{"formula": "CH4", "space_group": "I-43m", "share_of_atoms": 0.431, "formation_energy_eV_per_atom": -0.258, "structure_is_from": "the Materials Project"}, {"formula": "C", "share_of_atoms": 0.19}, {"formula": "PrP3O9", "space_group": "C222_1", "share_of_atoms": 0.149, "formation_energy_eV_per_atom": -2.741, "structure_is_from": "the Materials Project"}, {"formula": "PrPO4", "space_group": "P2_1/c", "share_of_atoms": 0.138, "formation_energy_eV_per_atom": -3.303, "structure_is_from": "the Materials Project"}, {"formula": "H3PO4", "space_group": "P2_1/c", "share_of_atoms": 0.092, "formation_energy_eV_per_atom": -1.641, "structure_is_from": "the Materials Project"}], "energy_above_that_mixture_meV_per_atom": 95}, "measured": ["Measured at 150 K: a = 5.675 Å, b = 9.528 Å, c = 11.576 Å, α = 73.98°, β = 80.57° and γ = 79.19° (Shi et al., Crystal Growth & Design, 2008; COD 4503848). The relaxed volume is 2.1% smaller. In the measured cell, the relaxed fractional coordinates put every atom within 0.25 Å of its measured place."], "notes_on_the_results": {"notes": ["DFT reaches this structure both by itself and after a learned potential has taken the relaxation's first steps. No distortion of lower symmetry was looked for, except any that an order of spins or orbitals brings, so the crystal may be unstable against one.", "Through its 8 O, Pr shares edges with 2 Pr and 2 P, and corners with 3 P. Through its 1 C and 3 O, P1 shares corners with 2 Pr. Through its 1 C and 3 O, P2 shares edges with 2 Pr, and a corner with 1 Pr.", "The formation energy is relative to double hcp Pr, H₂ molecules, graphite, black P (measured enthalpies usually start from red P or else from white P, which lies higher) and O₂ molecules.", "No moments survive from a start with parallel spins.", "The band gap is direct, at Γ."]}, "run_times": {"relaxation_and_ground_state": ["The learned potential PET-OMat, first guess at the structure, which DFT may not use (58 atoms): 19 s on 4 vCPUs (Intel Xeon).", "Our DFT code, r²SCAN+rVV10 single point, 3 runs (58 atoms): from 17 s (16 k-points, spin-polarised) to 32 s (80 k-points) on 16 vCPUs (AMD EPYC), summing to 67 s.", "Our DFT code, r²SCAN+rVV10 relaxation, 3 runs (58 atoms): from 17 s (24 k-points, 2 steps) to 33 s (16 k-points, 15 steps) on 16 vCPUs (AMD EPYC), summing to 77 s.", "Our DFT code, r²SCAN+rVV10 single point with band energies, 2 runs (58 atoms, 24 k-points): 17 s (bands at 30 k-points) and 33 s (bands at 80 k-points) on 16 vCPUs (AMD EPYC).", "Together these used 53 vCPU-minutes."]}}